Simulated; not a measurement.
{"formula": "Cr2MnSi6", "space_group": "C222", "property": "relaxed structure and formation energy", "method": {"name": "r²SCAN", "program": "dft", "known_error": "On magnetic metals in our tests, it missed measured formation enthalpies by 0.08 eV per atom and volumes by 2% on average. Its competing phases and elements may have used any of our builds. Put on one zero, their energies agreed within 0.13 meV per atom in nine of ten, but about one magnetic run in fifty ended in another state."}, "notes": ["A learned potential took the relaxation's first steps, and DFT finished it. No distortion of lower symmetry was looked for, except any that an order of spins or orbitals brings, so the crystal may be unstable against one.", "The hull is built from a list of measured and predicted phases of these elements, in the same method. Most of those were relaxed by a learned potential and then loosely by DFT, which in a few left the potential's cell as it was.", "In our tests the cohesive energies of 22 transition metals missed by 0.4 eV per atom on average, and a compound carries its elements' errors in proportion.", "A label such as Si1 counts that element's sites, in the structure's order.", "Our list of phases has no other structure of this formula, so none was compared.", "r²SCAN puts the magnetic metals Cr, Fe and Co too low in energy beside many of their compounds, so one that has been made can seem unstable, most of all where that element is among its competing phases. In our tests, the formation energies of CoSb, Co₂P, Zr₂Co, HfCo₂, FeGe, FeSi and Cr₃Si lay about 0.1 to 0.2 eV per atom above measured ones, but those of Pt's alloys with Cr or Fe (CrPt₃, FePt, FePt₃ and Fe₃Pt) lay about as far below.", "r²SCAN can give a metal moments that are too large, or that the real one lacks, and can choose the wrong order."], "caution": "Some of these results are doubtful; see the notes after them.", "structure": {"cell": {"a": 4.339, "b": 7.589, "c": 6.336}, "sites": [["Cr", "4k", 0.25, 0.25, 0.6648], ["Mn", "2a", 0, 0, 0], ["Si", "4g", 0, 0.3333, 0], ["Si", "8l", 0.2497, 0.0837, 0.3337]], "relaxed_in": "r²SCAN", "before_relaxation": {"source": "a calculated one from the Alexandria database", "space_group": "C222", "cell": {"a": 4.377, "b": 7.644, "c": 6.373}, "sites": [["Cr", "4k", 0.25, 0.25, 0.6657], ["Mn", "2a", 0, 0, 0], ["Si", "4g", 0, 0.3336, 0], ["Si", "8l", 0.2498, 0.0837, 0.3333]]}}, "values": {"formation_energy_eV_per_atom": -0.188, "energy_above_hull_meV_per_atom": 69, "cohesive_energy_eV_per_atom": 4.43, "band_gap_eV": 0.0, "states_at_fermi_level_per_eV_per_atom": 0.27, "unenhanced_sommerfeld_coefficient_mJ_per_K2_per_mol_of_atoms": 0.63, "density_g_per_cm3": 5.21, "volume_Å3_per_atom": 11.59, "magnetic_order": "antiferromagnetic", "kind_of_order_is_decided_in_this_method": false, "net_moment_μB_per_formula_unit": 0.0, "dimensions_of_bonding": 3, "is_polar": false, "nearest_neighbours_Å": {"Cr–Si": 2.45, "Mn–Si": 2.46, "Si–Si": 2.46}, "neighbours": {"Cr": "10 Si at 2.45 to 2.53 Å, 2 Cr at 3.01 Å and 2 Mn at 3.05 Å", "Mn": "10 Si (4 at 2.46, 4 at 2.51 and 2 at 2.53 Å) and 4 Cr at 3.05 Å", "Si1": "5 Si (2 at 2.46, 2 at 2.51 and 1 at 2.53 Å), 2 Cr at 2.47 Å and 3 Mn (2 at 2.51 and 1 at 2.53 Å)", "Si2": "4 Cr (1 at 2.45, 2 at 2.51 and 1 at 2.53 Å), 5 Si (2 at 2.46, 1 at 2.51 and 2 at 2.52 Å) and 1 Mn at 2.46 Å"}, "lowest_mixture_of_other_formulas": [{"formula": "CrSi2", "space_group": "I4/mmm", "share_of_atoms": 0.667, "formation_energy_eV_per_atom": -0.267, "structure_is_from": "the Materials Project"}, {"formula": "Mn4Si7", "space_group": "C2/m", "share_of_atoms": 0.306, "formation_energy_eV_per_atom": -0.258, "structure_is_from": "our own calculations"}, {"formula": "Si", "share_of_atoms": 0.028}], "energy_above_that_mixture_meV_per_atom": 69}, "notes_on_the_results": {"notes": ["The states at the Fermi level are averaged over about 0.1 eV. Its bands overlap so little that this average may be what gives it most of them, so they and the Sommerfeld coefficient are only rough.", "The formation energy is relative to antiferromagnetic bcc Cr, antiferromagnetic δ-Mn (lower in r²SCAN than its usual form) and diamond Si.", "The CrSi₂ in the mixture lies 21 meV per atom below a measured form, which is in space group P6_422 (COD 1532201).", "The magnetic order is undecided, since the lowest states are too close to rank with confidence.", "In its magnetic order, a distortion shifts atoms by up to 0.02 Å, which is averaged out in the structure that is given.", "It has no gap, as the valence and conduction bands overlap, by at least 0.19 eV."]}, "run_times": {"relaxation_and_ground_state": ["The learned potential PET-OMat, first guess at the structure, which DFT may not use (9 atoms): 8 s on 4 vCPUs (AMD EPYC).", "r²SCAN single point, 10 runs (9 atoms): from 11 s (108 k-points, spin-polarised) to 42 s (400 k-points, spin-polarised, light settings) on 4 vCPUs (AMD EPYC), summing to 3.3 min.", "r²SCAN single point, 19 runs (spin-polarised): from 10 s (18 atoms, 243 k-points, light settings) to 49 s (36 atoms, 120 k-points, light settings) on 16 vCPUs (AMD EPYC), summing to 6.1 min.", "r²SCAN relaxation, 4 runs (spin-polarised): from 14 s (9 atoms, 400 k-points, 5 steps) to 45 s (18 atoms, 192 k-points, 5 steps) on 16 vCPUs (AMD EPYC), summing to 92 s.", "r²SCAN single point, 2 runs (9 atoms, spin-polarised, light settings): 3.4 min (400 k-points) and 3.9 min (480 k-points) on 4 vCPUs (AMD EPYC).", "r²SCAN single point with band energies, 3 runs (18 atoms, 480 k-points, spin-polarised): from 33 s (bands at 11 k-points) to 1.8 min (bands at 345 k-points) on 16 vCPUs (AMD EPYC), summing to 3.1 min.", "Together these used 3.6 vCPU-hours."]}}